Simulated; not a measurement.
{"step": "CH3CH2I* → CH3CHI* + H*", "covered_by": "I*, 5 in the cell, or 5.0 a nm²", "face": "Rh(111)", "about": "Part of a network of reactions for the thermal atomic layer deposition of Rh on itself. The slab was cut from the crystal at rev-vdW-DF2's lattice (a = 3.811 Å), and is 6.6 Å thick, with its lowest 50% of atoms held. In rev-vdW-DF2's tests of this slab with Cl, CO and an adatom, a finer k-mesh than the energies' moved an energy of adsorption by up to 0.01 eV (0.6%), a wider cell (where the site was the same) by 0.04 eV (2.1%), and more held layers by 0.06 eV (3.0%), where the percentages are of those energies' mean size. The clean slab has no moment in rev-vdW-DF2, but r²SCAN+rVV10 has a magnetic state that is 3 meV an atom lower, which isn't used.", "method": "Plane-wave PAW DFT in our DFT code. rev-vdW-DF2 made the structures and vibrations, from starts that learned potentials proposed, and r²SCAN+rVV10, optB88-vdW and RPBE are single points on those structures. optB88-vdW is close kin to rev-vdW-DF2, so their agreement shows little. RPBE has no dispersion, so it binds large fragments too weakly, to the slab and to each other. A star marks what is adsorbed. Energies are electronic, with no zero-point energy unless they say so. PET-MAD ran with D3 dispersion. The slab is Rh64, with its lowest 32 atoms held, in a cell of 1.01 nm² by 25 Å, with a dipole correction. Its k-mesh is 2×2 shifted for structures and 3×3 shifted for energies, which are extrapolated from a Gaussian smearing of 0.2 eV. Each energy had a search for lower electronic states. rev-vdW-DF2's also tested for a magnet, and the other methods have spin only where it found one. In a bond or a structure the slab's atoms are marked (s) and the layer's (l), and z is from the slab's highest atom under the layer alone. Atoms count as bonded within 1.22 times the sum of their covalent radii plus 0.1 Å, and hollows of different stacking aren't told apart. Wavenumbers are with the slab held still, so by the reduced mass the stretch of a bond to one of its atoms is too low, by up to about half where that atom is much the lighter. The layer is held still too, so the stretch of a heavy atom's bond to one of its light atoms can be several times too low. The layer's copies are spectators, and whatever the equation names is added to them. Every structure has that same count, which stay whole on the slab but are arranged anew, and its energy is taken against the layer alone, as its own search arranged it, which needn't be the lowest way. What is added can squeeze the spectators into the rest of a small cell, which can cost more than on a wide face at this coverage. Only a metal atom that is added, bare or in a complex, may bond to spectators, and not if one of its ligands is their like. Any other bond to one counts as another species, and so as another step. Whether such a layer would form, or last at a process's temperature, isn't tested here. Each reactant and product is at its lowest found, in a cell of its own with the whole layer.", "the_layer_alone_in_rev-vdW-DF2": {"copies_by_their_bonds": {"I to 3 Rh": 4, "I to 2 Rh": 1}}, "search": "The learned potential PET-MAD began 18 scans and 40 guesses with the bonds half made, tried tops in 112 further arrangements of the spectators, and refined the lowest. DFT tried 3 of its lowest paths, and a lower one may exist. Moves between sites, of the spectators too, are taken to be faster than the step.", "known_errors": ["Against 15 barriers of small molecules on Ru, Rh, Ir and NiAl, derived from measurements (three are those of functionals that match molecular beams, one of them RPBE), the mean absolute error was 0.41 eV (46% of the mean size) in rev-vdW-DF2, 0.50 (55%) in r²SCAN+rVV10, 0.35 (39%) in optB88-vdW and 0.16 (18%) in RPBE. On average rev-vdW-DF2 put the 7 from the gas 0.56 eV (77%) too low, the 5 splittings on the surface 0.29 eV (31%) too low and the 3 recombinations 0.28 eV (22%) too high. In rev-vdW-DF2, 29 differences between them of over 0.2 eV (0.87 on average) were 58% off, and 86% had the right sign. So rev-vdW-DF2 missed our pass mark (0.2 eV and 25%, with differences under 50% off and 85% right in sign). RPBE met it. Trends between faces are barely tested. No measured case had a halogen, a precursor or a large ligand, or was on Mo or a silicide.", "That check is of clean faces. Among spectators only two values were checked, water's binding among O on Ru and CO's barrier to burning among O on Rh (with 0.44 of a layer, against the measured 0.5), and the mean absolute error was 0.18 eV (20% of the mean size) in rev-vdW-DF2, 0.33 (37%) in r²SCAN+rVV10, 0.18 (21%) in optB88-vdW and 0.27 (30%) in RPBE. These are too few for a pass.", "A lower arrangement may exist. A fragment that is no step's reactant has seldom had such a start.", "Of 161 random states and tops on covered faces, a search twice as long from another seed found one lower by over 0.1 eV for 29 (18%), by 1.12 eV at most, and only a higher one for 25. It found one for 1 of the 2 that had none.", "In 14 random cases with no spin in the narrower cells, VASP's r²SCAN+rVV10 gave the saddles' heights over their two ends within 0.008 eV of this program's on average (1.0% of their mean size), and 0.04 eV at worst."], "outcome": "The top is a saddle that was converged on DFT's forces, with a negative curvature along its mode. DFT relaxations from its two sides gave the structures before and after it. Those could stop at 0.05 eV/Å, so either may be a shelf and no true minimum.", "top_above_the_reactants_eV": {"covered": {"rev-vdW-DF2": 1.01, "r²SCAN+rVV10": 1.01, "optB88-vdW": 1.1, "RPBE": 1.51, "range": "0.50 eV, 43% of their mean size (0.09 eV without RPBE)"}}, "top_above_the_free_molecule_eV": {"covered": {"rev-vdW-DF2": 0.45, "r²SCAN+rVV10": 0.29, "optB88-vdW": 0.48, "RPBE": 2.07, "range": "1.78 eV, 216% of their mean size (0.19 eV without RPBE)", "signs": "agree"}}, "top_above_the_products_eV": {"covered": {"rev-vdW-DF2": 0.73, "r²SCAN+rVV10": 0.8, "optB88-vdW": 0.75, "RPBE": 0.62, "range": "0.18 eV, 25% of their mean size (0.07 eV without RPBE)"}}, "reaction_energy_eV": {"covered": {"rev-vdW-DF2": 0.28, "r²SCAN+rVV10": 0.22, "optB88-vdW": 0.35, "RPBE": 0.9, "range": "0.68 eV, 155% of their mean size (0.13 eV without RPBE)", "signs": "agree"}}, "rates": {"about": "By transition-state theory, at kT/h over the highest in free energy of the top and the two sides, with no tunnelling, diffusion or count of equivalent paths. Where two fragments meet, a constant is per site, and is to be multiplied by both coverages. The adsorbate's atoms vibrate harmonically on a rigid slab, with imaginary modes and those under 50 cm⁻¹ raised to that, which understates the entropy of what is loosely bound. They leave out the layer's own vibrations and the entropy of its arrangements.", "°C": [200, 300, 400], "forward": {"rev-vdW-DF2_zero_point_change_to_the_top_eV": -0.16, "rev-vdW-DF2_prefactor_over_the_top_at_300_°C_per_s": "1.1e+12", "log10_rate_constant_per_s": {"rev-vdW-DF2": [3.0, 4.6, 5.8], "r²SCAN+rVV10": [2.9, 4.6, 5.7], "optB88-vdW": [2.0, 3.8, 5.1], "RPBE": [-2.4, 0.2, 2.0], "range": [5.4, 4.4, 3.8], "range_without_RPBE": [1.0, 0.8, 0.7]}}, "backward": {"rev-vdW-DF2_zero_point_change_to_the_top_eV": -0.01, "rev-vdW-DF2_prefactor_over_the_top_at_300_°C_per_s": "1.3e+13", "log10_rate_constant_per_s": {"rev-vdW-DF2": [5.4, 6.8, 7.8], "r²SCAN+rVV10": [4.7, 6.2, 7.3], "optB88-vdW": [5.2, 6.6, 7.6], "RPBE": [6.6, 7.8, 8.6], "range": [1.9, 1.6, 1.3], "range_without_RPBE": [0.7, 0.6, 0.5]}}, "from_the_gas": {"about": "Of an ideal gas that is trapped at every collision, and then either leaves or takes this step, on 15 sites a nm². It assumes a free way to where the path begins, which may be a ready hole in the layer, so the real chance may be orders of magnitude lower.", "collisions_per_site_and_s_at_10_Pa": [6500.0, 5900.0, 5400.0], "log10_chance_per_collision_if_the_way_in_is_free": {"rev-vdW-DF2": [-8.3, -7.6, -7.0], "r²SCAN+rVV10": [-6.6, -6.2, -5.8], "optB88-vdW": [-8.7, -7.9, -7.2], "RPBE": [-25.6, -21.8, -19.1], "range": [19.0, 15.6, 13.3], "range_without_RPBE": [2.1, 1.7, 1.4]}}}, "in_rev-vdW-DF2": {"apart": {"CH3CH2I*": "I to 1 Rh", "CH3CHI*": "C to 1 Rh; I to 1 Rh", "H*": "H to 3 Rh"}, "along_the_path": {"before": {"eV_against_the_top_on_the_structures_mesh": -0.9, "parting_C5–H6_Å": 1.1, "bonded": "I to 1 Rh"}, "top": {"eV_against_the_top_on_the_structures_mesh": 0.0, "parting_C5–H6_Å": 1.44, "bonded": "C to 1 Rh; H to 1 Rh; I to 1 Rh"}, "after": {"eV_against_the_top_on_the_structures_mesh": -0.66, "parting_C5–H6_Å": 2.48, "bonded": "C to 1 Rh; H to 3 Rh; I to 1 Rh"}}, "at_the_top": {"bonds_to_the_slab_Å": {"C5–Rh(s)": [2.21], "H6–Rh(s)": [1.62], "I8–Rh(s)": [2.62]}, "own_bonds_Å": {"C1–H2": 1.1, "C1–H3": 1.1, "C1–H4": 1.1, "C1–C5": 1.52, "C5–H7": 1.1, "C5–I8": 2.27}, "bader_charge_e": 0.08, "bader_charges_e": {"C1": 0.03, "H2": 0.01, "H3": 0.01, "H4": 0.02, "C5": -0.24, "H6": 0.05, "H7": 0.06, "I8": 0.14}, "work_function_eV": {"the_layer_alone": 4.5, "with_it": 4.22}, "wavenumbers_cm-1": "703i 68 75 107 141 187 229 269 339 365 501 924 962 998 1044 1200 1346 1414 1425 1916 2921 2984 2997 3024", "to_the_nearest_spectators_Å": ["H7–I(l) 3.10", "I8–I(l) 3.67", "I8–I(l) 3.81"]}}, "notes": ["The clean face's top is no saddle.", "In RPBE the reactant lies above the free molecule at this structure, so barriers and rates from that state mean little there."], "run_times": ["a search for a fragment's layers with the learned potential PET-MAD (74 atoms): 710 s on 16 vCPUs (AMD EPYC).", "anneals by molecular dynamics, and relaxations with a learned potential, and not DFT (69 atoms): 116 s on one shared H100.", "relaxations with a learned potential, and not DFT (69 atoms): 1 s on one shared H100.", "rev-vdW-DF2 relaxation of a slab in our DFT code, 4 runs (69 atoms): 35 to 79 s each on 16 vCPUs (AMD EPYC).", "rev-vdW-DF2 single point on a slab in our DFT code, with a search for lower electronic states, 4 runs (69 to 77 atoms): 20 to 567 s each on 16 vCPUs (AMD EPYC, Intel Xeon).", "a search for a fragment's poses with the learned potential PET-MAD (72 atoms): 374 s on 16 vCPUs (AMD EPYC).", "a search for a step's saddles with the learned potential PET-MAD, 2 runs (72 to 77 atoms): 1,532 to 3,746 s each on 16 vCPUs (AMD EPYC, Intel Xeon).", "a search for a fragment's poses among spectators with the learned potential PET-MAD (77 atoms): 210 s on 16 vCPUs (AMD EPYC).", "rev-vdW-DF2 search for a saddle and its ends in our DFT code, with the learned potential PET-MAD choosing the steps (77 atoms): 1,641 s on 16 vCPUs (Intel Xeon).", "r²SCAN+rVV10 single point on a slab in our DFT code, with a search for lower electronic states, 2 runs (69 to 77 atoms): 225 to 505 s each on 16 vCPUs (Intel Xeon).", "optB88-vdW single point on a slab in our DFT code, with a search for lower electronic states, 2 runs (69 to 77 atoms): 52 to 69 s each on 16 vCPUs (AMD EPYC, Intel Xeon).", "RPBE single point on a slab in our DFT code, with a search for lower electronic states, 2 runs (69 to 77 atoms): 37 to 61 s each on 16 vCPUs (AMD EPYC).", "rev-vdW-DF2 force constants of an adsorbate by finite differences in our DFT code, 2 runs (77 atoms): 353 to 419 s each on 16 vCPUs (AMD EPYC)."]}